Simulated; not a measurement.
{"formula": "Sc4SbTe2Se", "space_group": "P2/m", "property": "electric field gradients and quadrupole couplings", "method": {"name": "r²SCAN", "program": "dft", "known_error": "In our tests on 74 crystals, 83 quadrupole couplings of various elements lay typically 10% from the measured ones, and within 25% four times in five, though small ones can be far off."}, "notes": ["The gradients are for atoms at rest. Vzz is the tensor's principal value of largest size. A coupling is the size of eQVzz/h, for the isotope's tabulated quadrupole moment Q (Stone, IAEA, INDC(NDS)-0833, 2021). A site's number counts its element's sites in the structure's order.", "Spin–orbit coupling is left out, which can move the gradients at and beside Sb and Te. In our tests it moved some heavy elements' by next to nothing, and Bi's in Bi₂Se₃ by over half."], "caution": "Some of these results are doubtful; see the notes after them.", "values": {"sites": {"Sc1": {"Vzz_1e21_V_per_m2": -1.21, "asymmetry": 0.24, "isotope": "45Sc", "quadrupole_coupling_size_MHz": 6.41, "highest_NQR_line_MHz": 1.37}, "Sc2": {"Vzz_1e21_V_per_m2": 1.19, "asymmetry": 0.28, "isotope": "45Sc", "quadrupole_coupling_size_MHz": 6.32, "highest_NQR_line_MHz": 1.34}, "Sb": {"Vzz_1e21_V_per_m2": 0.3, "asymmetry": 0.29, "Vzz_axis": "at 52° to its shortest bond (to Sc)", "isotope": "121Sb", "quadrupole_coupling_size_MHz": 3.89, "highest_NQR_line_MHz": 1.15}, "Te1": {"Vzz_1e21_V_per_m2": 3.2, "asymmetry": 0.76}, "Te2": {"Vzz_1e21_V_per_m2": 3.98, "asymmetry": 0.96}, "Se": {"Vzz_1e21_V_per_m2": 1.49, "asymmetry": 0.82}}}, "structure": {"cell": {"a": 7.073, "b": 4.074, "c": 7.126, "beta": 109.24}, "sites": [["Sc", "2m", 0.2727, 0, 0.7804], ["Sc", "2n", 0.2561, 0.5, 0.2281], ["Sb", "1a", 0, 0, 0], ["Te", "1f", 0, 0.5, 0.5], ["Te", "1g", 0.5, 0, 0.5], ["Se", "1e", 0.5, 0.5, 0]], "relaxed_in": "r²SCAN", "starting_structure": "a calculated one from the Alexandria database"}, "ground_state": {"method": "r²SCAN", "program": "dft", "energy_above_hull_meV_per_atom": 60, "magnetic_order": "none"}, "notes_on_the_results": {"notes": ["By Löwdin's projections, Sb's p orbital along the axis of Vzz holds 1.38 electrons, and the two across it 1.37 each on average. These counts move charge from anions to cations, so they compare only between sites with like neighbours, and to about 0.03 electron. In our tests an imbalance of under 0.2 electron followed the gradient poorly.", "At Sc1, Sc2, Te1, Te2 and Se, a coarser mesh of k-points may change the gradient by up to a quarter, or by 0.04 × 10²¹ V/m² where it is small.", "Where the asymmetry is near 1, Vzz's sign and axis say little."]}, "run_times": {"this_property": ["r²SCAN single point with electric field gradients, 2 runs (8 atoms): 21 s (960 k-points) and 35 s (1,920 k-points) on 16 vCPUs (AMD EPYC).", "r²SCAN single point (8 atoms, 432 k-points): 13 s on 16 vCPUs (AMD EPYC).", "Together these used 18 vCPU-minutes."]}}